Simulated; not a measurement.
{"formula": "TiNi6Al", "space_group": "P4/mmm", "property": "magnetocrystalline anisotropy and orbital moments", "method": {"name": "r²SCAN with spin–orbit coupling, in the projected form, by second variation, summed by tetrahedra, without the spins' canting", "program": "dft", "known_error": "On 20 ferromagnetic metals in our tests, given their measured structures and orders, it had the measured easy direction for 16 and the anisotropy constant within a factor of two for 10, but another order can reverse its sign. r²SCAN has no unique form for spins that can tilt. On 60 random magnets with small cells, in the DFT code but with smearing, older PAW data and coarser k-meshes, the spin–orbit part in its multicollinear form, which we trust less, differed from the projected form's by a median of 21%, and had the other sign for 6."}, "notes": ["The anisotropy is for 0 K, and includes the dipolar energy. We haven't tested the orbital moments against measurements.", "An element's sites are numbered as they come in the structure."], "caution": "Some of these results are doubtful; see the notes after them.", "structure": {"cell": {"a": 3.561, "c": 7.034}, "sites": [["Ti", "1a", 0, 0, 0], ["Ni", "1c", 0.5, 0.5, 0], ["Ni", "1d", 0.5, 0.5, 0.5], ["Ni", "4i", 0, 0.5, 0.253], ["Al", "1b", 0, 0, 0.5]], "relaxed_in": "r²SCAN", "starting_structure": "a calculated one from the Materials Project"}, "values": {"anisotropy_constant_MJ_per_m3": -0.0067, "anisotropy_energy_meV_per_magnetic_atom": -0.0007, "easy_plane_at_right_angles_to": "c", "direction_is_clear_of_the_k_point_error": false, "spin_magnetisation_T": 0.07, "orbital_moments_μB": {"spins along c": {"Ni1": 0.004, "Ni2": 0.01, "Ni3": 0.008}, "spins along a": {"Ni1": 0.004, "Ni2": 0.015, "Ni3": 0.007}}}, "ground_state": {"method": "r²SCAN", "program": "dft", "energy_above_hull_meV_per_atom": 0, "magnetic_order": "ferromagnetic", "kind_of_order_is_decided_in_this_method": false}, "notes_on_the_results": {"notes": ["Spin–orbit coupling is added to the collinear state by second variation. In r²SCAN the spin moments within atomic spheres are Ti −0.08, Ni1 0.08, Ni2 0.20, Ni3 0.13 μB.", "The spins come out lying in the plane at right angles to c. Along c they cost 0.0007 meV per magnetic atom more, so K = −0.0067 MJ/m³, to within about 0.0045 from the k-points and how they are summed. K is too near its error, so which direction is easier isn't settled.", "In meV per magnetic atom, the energy along a less that along c is made of −0.0009 from spin–orbit coupling in second variation with smearing, +0.0001 from removing the smearing and +0.0000 from the dipolar fields between the atoms (without a sample's shape). Half the change in each element's spin–orbit energy is Ti +0.0000, Ni −0.0009, Al +0.0000. That splits what two elements cause together equally between them, and would add up to the first part if second order were exact.", "Orbital moments are means over a site's atoms, projected on orthogonalised (Löwdin) atomic orbitals, in second variation, and positive where parallel to the atom's spin.", "The anisotropy field 2|K|/M would be 0.232 T, but no field, magnetic hardness or energy product is given as a value, since K's sign isn't settled.", "The dipolar part is summed over the spin density of the run without spin–orbit coupling. It leaves out each atom's field on itself, taking an atom to be all the points that lie nearest to it.", "In its projected form, r²SCAN sees the spin density only along the direction that is being tested, so a tilt of the spins away from that direction has no exchange field. Symmetry lets the spins cant when they lie along some of these directions. The projected form leaves out the energy of that canting, which can exceed the whole anisotropy, and reverse its sign.", "The finest k-mesh has 3,456 points. The directions' energies are summed on it by tetrahedra, which have no smearing but converge more slowly with the k-mesh. The density, the spin and orbital moments and the elements' shares have a Gaussian smearing of 0.1 eV. The PAW data and the cutoff, of 528 eV, are the defaults of the DFT code.", "The remaining notes are on the crystal's structure and ground state.", "The magnetic order is undecided, since the lowest states are too close to rank with confidence. DFT often gives a metal weak moments that the real one lacks, so this one's may not be real."]}, "run_times": {"this_property": ["r²SCAN single point (8 atoms, 432 k-points, spin-polarised): 17 s on 4 vCPUs (Intel Xeon).", "NumPy and SciPy, dipolar sum over the spin density: 4 s on 4 vCPUs (Intel Xeon).", "r²SCAN single point with force-theorem magnetic anisotropy, continued from the converged state (8 atoms, 432 k-points, 3,456-point k-mesh for the non-self-consistent bands, spin-polarised): 2.3 min on 4 vCPUs (Intel Xeon).", "Together these used 11 vCPU-minutes."]}}